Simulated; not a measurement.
{"formula": "Cu2CdSiS4", "space_group": "I-42m", "property": "surface energy and band edges", "of": {"face": "(1 0 3)", "terminations": ["half a plane of Cu, with S at 0.41 Å beneath it as cut", "half a plane of Cu, with S at 0.23 Å beneath it as cut"]}, "method": {"name": "r²SCAN on a slab", "program": "dft"}, "notes": ["The cut leaves half of one plane on each side, and a face that ends in a whole plane can have very different values.", "The cut breaks 7.6 Cu–S (2.30 Å), 1.9 Cd–S (2.55 Å) and 1.9 Si–S (2.15 Å) bonds per nm², for the two new faces together.", "The slab's two sides differ, so its energy and stress are their means, and any pair of numbers is in the order of the terminations.", "The slab is bare and stoichiometric. A learned potential (PET-OMat) chose its cut.", "The remaining notes are on the crystal's structure and ground state.", "r²SCAN puts Cu's and Ag's filled d levels too high, so such a compound's gap is typically 0.6 to 1.1 eV too narrow, and can close."], "caution": "Some of these results are doubtful; see the notes after them.", "structure": {"cell": {"a": 5.457, "c": 10.252}, "sites": [["Cu", "4d", 0, 0.5, 0.25], ["Cd", "2a", 0, 0, 0], ["Si", "2b", 0, 0, 0.5], ["S", "8i", 0.2186, 0.2186, 0.3705]], "relaxed_in": "r²SCAN", "starting_structure": "a calculated one from the Alexandria database", "slab": {"atoms": 96, "thickness_A": 17.4, "surface_cell": {"a": 10.04, "b": 10.91, "gamma": 74.2}}}, "values": {"mean_surface_energy_J_per_m2": null, "ionisation_energy_eV": null, "electron_affinity_eV": null}, "ground_state": {"method": "r²SCAN", "program": "dft", "energy_above_hull_meV_per_atom": 0, "magnetic_order": "none"}, "notes_on_the_results": {"notes": ["As cut, the slab has an electric field inside, from a polar cut or from charge that passes between its sides, and it wasn't relaxed. Another termination of this face needn't have one. Such a field tilts a slab's levels, and makes its energy depend on its thickness. So its figures are unreliable, and none is given as a value."], "on_the_method": {"known_error": "None applies, since it gives no value."}}, "run_times": {"this_property": ["The learned potential PET-OMat, first guess at the structure, which DFT may not use (8 atoms): 8 s on 4 vCPUs (AMD EPYC).", "The learned potential PET-OMat, screening and relaxations of candidate slabs, 3 runs (at most 128 atoms): from 58 s (1 face) to 4.4 min (13 faces) on 16 vCPUs (AMD EPYC), summing to 7.5 min.", "r²SCAN relaxation in a fixed cell, 6 runs (cell with vacuum): from 14 s (24 atoms, 9 k-points, 5 steps) to 1.9 min (72 atoms, 6 k-points, 7 steps) on 16 vCPUs, summing to 4.1 min.", "r²SCAN single point, 8 runs: from 10 s (8 atoms, 80 k-points) to 35 s (32 atoms, 16 k-points, cell with vacuum) on 4 vCPUs (AMD EPYC), summing to 2.8 min.", "r²SCAN single point, 10 runs: from 13 s (48 atoms, 3 k-points, cell with vacuum) to 4.6 min (96 atoms, 30 k-points, cell with vacuum) on 16 vCPUs (AMD EPYC), summing to 9.7 min.", "r²SCAN single point with band energies, 3 runs (cell with vacuum): from 30 s (32 atoms, 16 k-points, bands at 28 k-points) to 2.6 min (72 atoms, 8 k-points, bands at 22 k-points) on 16 vCPUs (AMD EPYC), summing to 4.0 min.", "r²SCAN single point with band energies, 2 runs (8 atoms, bands at 1 k-point): 7 s (75 k-points) and 8 s (5×5×5 k-mesh) on 4 vCPUs (AMD EPYC).", "HSE06 single point with band energies (8 atoms, 5×5×5 k-mesh, bands at 3 k-points): 23 s on 16 vCPUs (AMD EPYC).", "HSE06 single point, 3 runs (cell with vacuum): from 41 s (24 atoms, 9 k-points) to 1.9 min (48 atoms, 3 k-points) on 16 vCPUs (AMD EPYC), summing to 3.7 min.", "Together these used 8.0 vCPU-hours.", "These runs were for 4 cuts of its faces together."]}}